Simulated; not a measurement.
{"formula": "Ba2Ag3Zn4Sn", "space_group": "P-4m2", "property": "relaxed structure and formation energy", "method": {"name": "r²SCAN", "program": "dft", "known_error": "On alloys and other crystals with few anions or none in our tests, it missed measured formation enthalpies by 0.05 eV per atom and volumes by 1.5% on average. Its competing phases and elements may have used any of our builds. Put on one zero, their energies agreed within 0.13 meV per atom in nine of ten, but about one magnetic run in fifty ended in another state."}, "notes": ["A learned potential took the relaxation's first steps, and DFT finished it. No distortion of lower symmetry was looked for, except any that an order of spins or orbitals brings, so the crystal may be unstable against one.", "The values with spin–orbit coupling rest on a further run, with no atom moved. All the others leave it out.", "The hull is built from a list of measured and predicted phases of these elements, in the same method. Most of those were relaxed by a learned potential and then loosely by DFT, which in a few left the potential's cell as it was.", "In our tests the cohesive energies of 22 transition metals missed by 0.4 eV per atom on average, and a compound carries its elements' errors in proportion.", "The states at the Fermi level are averaged over about 0.1 eV.", "A label such as Ag1 counts that element's sites, in the structure's order.", "The formation energy is relative to bcc Ba, fcc Ag, hcp Zn and grey Sn.", "Our list of phases has no other structure of this formula, so none was compared.", "r²SCAN puts grey tin, the reference for Sn, about 0.1 eV per atom too far below white tin, the metal (against the real difference in Mehl et al., arXiv:2010.07168). So a metal's formation energy can be about 0.1 eV too high for each Sn atom, as our fit to measured intermetallics also finds, with a wide scatter. That changes its energy above the hull only where elemental Sn is a competing phase."], "values": {"formation_energy_eV_per_atom": -0.255, "energy_above_hull_meV_per_atom": 87, "cohesive_energy_eV_per_atom": 2.44, "band_gap_eV": 0.0, "states_at_fermi_level_per_eV_per_atom": 0.48, "unenhanced_sommerfeld_coefficient_mJ_per_K2_per_mol_of_atoms": 1.14, "density_g_per_cm3": 6.84, "volume_Å3_per_atom": 23.74, "magnetic_order": "none", "formation_energy_with_spin_orbit_eV_per_atom": -0.256, "band_gap_with_spin_orbit_eV": 0.0, "states_at_fermi_level_with_spin_orbit_per_eV_per_atom": 0.48, "dimensions_of_bonding": 3, "is_polar": false, "nearest_neighbours_Å": {"Ag–Zn": 2.66, "Zn–Sn": 2.77, "Ba–Zn": 3.54}, "neighbours": {"Ba": "8 Zn (4 at 3.54 and 4 at 3.55 Å), 6 Ag (4 at 3.58 and 2 at 3.63 Å) and 2 Sn at 3.63 Å", "Ag1": "4 Zn at 2.77 Å, 4 Sn at 3.30 Å and 4 Ba at 3.63 Å [distorted cuboctahedron]", "Ag2": "5 Zn (4 at 2.66 and 1 at 2.68 Å) and 4 Ba at 3.58 Å", "Zn1 and Zn2": "4 Ag at 2.66 Å, 4 Zn at 3.30 Å and 4 Ba at 3.55 Å", "Zn3": "3 Ag (1 at 2.68 and 2 at 2.77 Å), 2 Sn at 2.77 Å and 4 Ba at 3.54 Å", "Sn": "4 Zn at 2.77 Å, 4 Ag at 3.30 Å and 4 Ba at 3.63 Å [distorted cuboctahedron]"}, "lowest_mixture_of_other_formulas": [{"formula": "BaAg3Zn2", "space_group": "Cmcm", "share_of_atoms": 0.525, "formation_energy_eV_per_atom": -0.225, "structure_is_from": "OQMD"}, {"formula": "BaZnSn", "space_group": "P6_3/mmc", "share_of_atoms": 0.3, "formation_energy_eV_per_atom": -0.636, "structure_is_from": "the Materials Project"}, {"formula": "BaAg4Zn9", "space_group": "I4/mcm", "share_of_atoms": 0.131, "formation_energy_eV_per_atom": -0.174, "structure_is_from": "Alexandria"}, {"formula": "BaZn13", "space_group": "Fm-3c", "share_of_atoms": 0.044, "formation_energy_eV_per_atom": -0.216, "structure_is_from": "the Materials Project"}], "energy_above_that_mixture_meV_per_atom": 87}, "structure": {"cell": {"a": 4.669, "c": 10.89}, "sites": [["Ba", "2g", 0, 0.5, 0.2549], ["Ag", "1a", 0, 0, 0], ["Ag", "2g", 0, 0.5, 0.6175], ["Zn", "1c", 0.5, 0.5, 0.5], ["Zn", "1d", 0, 0, 0.5], ["Zn", "2g", 0, 0.5, 0.8636], ["Sn", "1b", 0.5, 0.5, 0]], "relaxed_in": "r²SCAN", "before_relaxation": {"source": "a calculated one from the Alexandria database", "space_group": "P-4m2", "cell": {"a": 4.651, "c": 11.312}, "sites": [["Ba", "2g", 0, 0.5, 0.255], ["Ag", "1a", 0, 0, 0], ["Ag", "2g", 0, 0.5, 0.6221], ["Zn", "1c", 0.5, 0.5, 0.5], ["Zn", "1d", 0, 0, 0.5], ["Zn", "2g", 0, 0.5, 0.8611], ["Sn", "1b", 0.5, 0.5, 0]]}}, "notes_on_the_results": {"notes": ["No lower state came from starting with parallel spins."]}, "run_times": {"relaxation_and_ground_state": ["The learned potential PET-MAD, first guess at the structure, which DFT may not use (10 atoms): 16 s on 4 vCPUs (AMD EPYC).", "r²SCAN single point, 5 runs (10 atoms): from 9 s (128 k-points, light settings) to 23 s (128 k-points, spin-polarised, light settings) on 4 vCPUs (AMD EPYC), summing to 89 s.", "r²SCAN relaxation (10 atoms, 192 k-points, 5 steps): 11 s on 16 vCPUs (AMD EPYC).", "r²SCAN single point with band energies (10 atoms, 196 k-points, bands at 111 k-points): 14 s on 16 vCPUs (AMD EPYC).", "r²SCAN single point with density of states (10 atoms, 72 k-points, 576-point k-mesh for the density of states): 25 s on 4 vCPUs (AMD EPYC).", "r²SCAN+SOC single point with density of states (10 atoms, 72 k-points, 576-point k-mesh for the density of states): 42 s on 16 vCPUs (AMD EPYC).", "Together these used 27 vCPU-minutes."]}}